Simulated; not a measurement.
{"material": "amorphous Ge₂₀Te₄₉Se₃₁", "family": "selector and phase-change alloys", "design": {"base": "Te", "second": "Ge", "second_percent": 20, "third": "Se", "third_percent": 31, "fourth": null, "fourth_percent": 0}, "nominal_atomic_percent": {"Ge": 20.0, "Se": 31.0, "Te": 49.0}, "method": "One cell of this glass, which learned potentials quenched from the melt and DFT then relaxed. One cell's values scatter about the glass's. The melts were cooled under a load, which was chosen to bring six trial glasses near their measured densities. So fast a quench leaves more disorder than a real glass has, and the composition may really crystallise or unmix. VASP then calculated the cells in r²SCAN+rVV10 at one k-point, without spin. A cell counts as relaxed if no force is over 0.15 eV/Å. A learned potential proposes how the ions follow a strain or a field, and directions in which it slides are pinned. That can leave one cell's modulus a fifth too high. The moduli are Voigt's averages, an upper bound. Neighbours are counted within 0.4 Å of the sum of their covalent radii but not across four-membered rings, and their means are over the atoms. The mean bond length averages each kind of bond's median. The formation energy is from the elements' crystals and molecules, whose runs had their own cutoff and k-meshes, with no correction. The electrons' responses are plain r²SCAN's. The spectrum is of independent electrons on a finer mesh, with the empty bands raised by HSE06's shift. Tauc's line is fitted where α is 100,000 to 400,000 per cm. The index is at 1550 nm, from that spectrum alone. The index leaves out the defects' absorption, below the Tauc gap or under 0.25 eV in r²SCAN. A nearly gapless cell's index can be a fifth from the others'.", "check_against_measurements": {"summary": "Against measurements on chalcogenide films and glasses, this method's mean error, and its root-mean-square error in a change, were: density 3% low and 4% (32 cases, and 1 with no value); Young's modulus 14% low and 20% (32 cases); index 7% high and 11% (18 cases); dielectric constant κ 4% high and 24% (8 cases, and 2 with no value); Tauc gap 22% low and 29% (27 cases). Over amorphous materials of all sorts, they were 1% high and 2% for 50 bond lengths, and 1% high and 13% for 53 coordination numbers. Between like materials the Tauc gap did no better than predicting no change. There were too few cases to judge dielectric constant κ. No formation energy or thermal conductivity was compared.", "properties": {"density": {"bar": "met", "least_change_taken_as_resolved": "10%"}, "Young's modulus": {"bar": "missed, with an error in a change of 20%, against a bar of 13% and 44% for predicting no change", "least_change_taken_as_resolved": "22%"}, "refractive index": {"bar": "missed, with an error in a change of 11%, against a bar of 3.5% and 22% for predicting no change", "least_change_taken_as_resolved": "13%"}, "mean bond length": {"bar": "missed, with an error in a change of 2.7% among films, against a bar of 2% and 22% for predicting no change", "least_change_taken_as_resolved": "4%"}, "mean coordination number": {"bar": "missed, with an error in a change of 13% (15% among films), against a bar of 10% and 69% for predicting no change", "least_change_taken_as_resolved": "17%"}}, "failed": {"Tauc gap, between like materials": "an error in a change of 29%, against a bar of 9% and 24% for predicting no change"}}, "atoms_in_the_cell": {"Ge": 20, "Se": 31, "Te": 49}, "density_g_per_cm3": 5.084, "youngs_modulus_gpa": 18.579, "mean_coordination": 2.5, "mean_bond_length_angstrom": 2.578, "formation_energy_ev_per_atom": -0.029, "static_dielectric_constant": 18.616, "refractive_index": 3.554, "tauc_gap_ev": 0.869, "bulk_modulus_gpa": 15.657, "shear_modulus_gpa": 7.134, "electronic_dielectric_constant": 11.787, "hse06_gap_between_levels_at_gamma_ev": 1.043, "failures": [], "structure_from_the_learned_potential": {"cubic_cell_side_angstrom": 14.873, "positions_angstrom": {"Ge": [[12.755, 3.576, 2.328], [10.21, 4.228, 3.887], [13.0, 10.16, 7.012], [14.635, 4.293, 11.856], [14.104, 1.601, 14.302], [1.405, 3.219, 2.274], [3.397, 2.701, 5.04], [11.442, 8.558, 2.617], [11.947, 5.377, 9.472], [6.089, 9.927, 12.96], [1.122, 8.172, 8.042], [3.138, 10.199, 10.526], [2.454, 5.48, 7.172], [13.783, 13.84, 7.817], [6.181, 1.692, 9.137], [6.515, 6.371, 14.729], [13.487, 1.838, 9.185], [11.629, 6.825, 6.051], [8.239, 1.458, 12.137], [0.257, 12.109, 4.928]], "Se": [[5.615, 2.345, 5.726], [13.375, 14.501, 10.069], [6.873, 0.068, 10.741], [0.911, 12.741, 7.155], [1.807, 3.264, 6.726], [9.595, 5.624, 5.761], [8.208, 3.007, 3.624], [11.485, 3.009, 9.686], [8.906, 6.608, 14.728], [0.534, 1.296, 3.392], [5.592, 6.732, 1.922], [12.185, 3.114, 4.579], [14.679, 4.919, 2.018], [4.707, 5.975, 6.571], [12.752, 7.064, 3.999], [0.508, 3.042, 9.945], [12.959, 3.307, 13.197], [1.849, 6.276, 9.324], [10.904, 8.977, 6.792], [13.155, 5.634, 7.418], [8.368, 10.299, 13.566], [11.986, 12.321, 7.343], [1.004, 6.978, 5.929], [14.237, 9.908, 5.016], [12.81, 1.371, 1.397], [10.879, 4.815, 1.66], [13.446, 13.591, 4.081], [14.056, 9.234, 8.95], [13.752, 1.168, 6.899], [10.529, 0.789, 12.009], [3.393, 4.154, 3.147]], "Te": [[2.207, 7.831, 1.965], [1.857, 2.329, 14.625], [3.246, 8.26, 4.453], [5.623, 7.404, 12.497], [0.36, 9.947, 1.766], [4.512, 10.896, 14.784], [12.95, 8.612, 0.536], [8.149, 3.009, 8.063], [9.65, 6.442, 9.593], [10.48, 10.659, 3.945], [2.246, 8.401, 12.249], [8.955, 8.068, 2.003], [1.23, 13.444, 0.647], [8.101, 11.63, 7.443], [5.797, 13.405, 2.907], [1.94, 4.794, 13.245], [4.925, 0.339, 7.27], [14.858, 9.943, 12.738], [1.488, 12.147, 11.154], [2.231, 11.941, 3.277], [3.11, 9.784, 7.936], [14.554, 14.186, 13.197], [7.462, 8.035, 5.187], [5.665, 9.433, 3.431], [10.063, 13.356, 13.127], [5.918, 5.5, 8.82], [8.418, 14.422, 5.382], [9.415, 8.304, 12.068], [2.745, 0.355, 4.233], [5.204, 0.457, 0.161], [8.88, 12.196, 10.068], [12.185, 11.726, 12.184], [9.326, 0.748, 3.094], [7.921, 0.586, 14.573], [7.326, 11.827, 1.18], [3.997, 13.507, 13.311], [13.522, 12.826, 1.657], [10.073, 12.377, 1.821], [9.738, 0.784, 7.45], [3.145, 0.988, 11.637], [13.389, 6.478, 11.353], [5.657, 11.715, 5.141], [5.619, 10.972, 10.611], [2.777, 14.207, 9.488], [6.805, 9.147, 7.617], [6.076, 3.901, 14.073], [10.733, 10.129, 10.342], [7.957, 4.063, 12.012], [4.466, 3.419, 10.108]]}}, "structure_relaxed_by_dft": {"cubic_cell_side_angstrom": 14.912, "positions_angstrom": {"Ge": [[12.779, 3.631, 2.394], [10.149, 4.238, 3.873], [13.024, 10.164, 6.952], [14.589, 4.302, 11.9], [14.131, 1.684, 14.412], [1.41, 3.244, 2.365], [3.324, 2.609, 5.172], [11.244, 8.635, 2.758], [11.922, 5.336, 9.454], [6.383, 10.084, 12.953], [1.106, 8.16, 8.042], [3.325, 10.226, 10.64], [2.346, 5.432, 7.161], [13.833, 13.842, 7.816], [6.302, 1.771, 9.2], [6.498, 6.393, 14.595], [13.47, 1.767, 9.273], [11.606, 6.83, 6.039], [8.432, 1.467, 12.256], [0.207, 12.173, 4.891]], "Se": [[5.563, 2.224, 5.814], [13.337, 14.43, 10.072], [7.107, 0.132, 10.767], [0.942, 12.818, 7.106], [1.704, 3.203, 6.815], [9.528, 5.708, 5.69], [8.153, 3.014, 3.574], [11.484, 2.979, 9.813], [8.853, 6.629, 14.836], [0.517, 1.285, 3.405], [5.355, 6.814, 1.661], [12.102, 3.116, 4.613], [14.728, 4.977, 2.178], [4.592, 5.898, 6.515], [12.682, 7.109, 3.965], [0.466, 2.891, 10.14], [12.975, 3.439, 13.376], [1.671, 6.191, 9.305], [10.923, 8.977, 6.858], [13.113, 5.595, 7.396], [8.59, 10.335, 13.664], [12.044, 12.333, 7.261], [0.955, 6.979, 5.93], [14.342, 9.927, 5.008], [12.847, 1.428, 1.473], [10.89, 4.826, 1.662], [13.426, 13.664, 4.057], [14.078, 9.282, 8.921], [13.747, 1.157, 6.964], [10.733, 0.794, 12.357], [3.388, 4.13, 3.314]], "Te": [[2.681, 7.793, 1.29], [1.854, 2.447, 14.704], [3.054, 8.234, 4.02], [5.952, 7.549, 12.282], [0.282, 9.628, 0.889], [4.594, 10.906, 14.683], [12.508, 8.723, 0.494], [8.132, 3.171, 7.978], [9.594, 6.449, 9.522], [10.465, 10.744, 4.126], [2.779, 8.238, 12.385], [8.783, 8.065, 2.096], [1.119, 13.445, 0.715], [8.267, 11.698, 7.49], [5.716, 13.522, 2.883], [1.882, 4.831, 13.25], [5.053, 0.259, 7.402], [0.187, 9.246, 12.97], [1.582, 12.091, 11.272], [2.078, 11.918, 3.164], [3.247, 9.614, 8.074], [14.558, 14.381, 13.225], [7.311, 8.189, 5.349], [5.531, 9.68, 3.678], [10.083, 13.313, 13.209], [5.79, 5.609, 8.775], [8.516, 14.526, 5.535], [9.581, 8.321, 11.714], [2.711, 0.302, 4.256], [5.328, 0.483, 0.208], [9.073, 12.343, 10.057], [12.28, 11.803, 12.416], [9.281, 0.75, 3.125], [8.055, 0.641, 14.69], [7.356, 11.889, 1.337], [4.231, 13.51, 13.402], [13.473, 12.818, 1.671], [10.044, 12.444, 1.994], [9.867, 1.047, 7.429], [3.315, 0.982, 11.658], [13.319, 6.485, 11.352], [5.517, 11.941, 5.279], [5.798, 11.148, 10.615], [2.73, 14.095, 9.638], [6.816, 9.285, 7.84], [6.07, 3.927, 13.982], [11.021, 10.327, 10.329], [8.038, 4.05, 12.017], [4.474, 3.398, 10.116]]}}, "run_times": ["melt and quench on a learned NEP in LAMMPS, and an anneal on PET-MAD-S 1.6, 6 runs (100 atoms): 1,038 to 1,452 s each on 4 vCPUs (AMD EPYC).", "r²SCAN+rVV10 relaxation in VASP, 6 runs (100 atoms): 793 to 1,789 s each on 16 vCPUs (AMD EPYC, Intel Xeon).", "r²SCAN response to a field in VASP, 4 runs (100 atoms): 2,061 to 7,179 s each on 16 vCPUs (AMD EPYC, Intel Xeon).", "r²SCAN+rVV10 elastic constants in VASP, 6 runs (100 atoms): 898 to 1,636 s each on 16 vCPUs (AMD EPYC, Intel Xeon).", "HSE06 levels in VASP, 4 runs (100 atoms): 218 to 324 s each on 16 vCPUs (AMD EPYC).", "r²SCAN optical spectrum in VASP, 4 runs (100 atoms): 491 to 1,853 s each on 16 vCPUs (AMD EPYC).", "r²SCAN+rVV10 force constants in VASP, 3 runs (100 atoms): 580 to 1,165 s each on 16 vCPUs (AMD EPYC, Intel Xeon)."]}